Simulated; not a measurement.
{"formula": "Sc2CO", "space_group": "Pmmn", "property": "relaxed structure and formation energy", "method": {"name": "r²SCAN", "program": "dft", "known_error": "On compounds other than oxides and halides in our tests, it missed measured formation enthalpies by 0.06 eV per atom and volumes by 1.6% on average. Its competing phases and elements may have used any of our builds. Put on one zero, their energies agreed within 0.13 meV per atom in nine of ten, but about one magnetic run in fifty ended in another state."}, "notes": ["A learned potential took the relaxation's first steps, and DFT finished it. No distortion of lower symmetry was looked for, except any that an order of spins or orbitals brings, so the crystal may be unstable against one.", "The hull is built from a list of measured and predicted phases of these elements, in the same method. Most of those were relaxed by a learned potential and then loosely by DFT, which in a few left the potential's cell as it was.", "In our tests the cohesive energies of 22 transition metals missed by 0.4 eV per atom on average, and a compound carries its elements' errors in proportion.", "A label such as Sc1 counts that element's sites, in the structure's order.", "The formation energy is relative to hcp Sc (ferromagnetic in r²SCAN, unlike the real metal; the moments lower that metal by about 40 meV per Sc atom), graphite and O₂ molecules."], "caution": "Some of these results are doubtful; see the notes after them.", "structure": {"origin_choice": 2, "cell": {"a": 3.237, "b": 4.546, "c": 6.503}, "sites": [["Sc", "2a", 0.25, 0.25, 0.1176], ["Sc", "2a", 0.25, 0.25, 0.6343], ["C", "2b", 0.25, 0.75, 0.1358], ["O", "2b", 0.25, 0.75, 0.6171]], "relaxed_in": "r²SCAN", "before_relaxation": {"source": "a calculated one from the Alexandria database", "space_group": "Pmmn", "origin_choice": 2, "cell": {"a": 3.25, "b": 4.563, "c": 6.538}, "sites": [["Sc", "2a", 0.25, 0.25, 0.1178], ["Sc", "2a", 0.25, 0.25, 0.6346], ["C", "2b", 0.25, 0.75, 0.1349], ["O", "2b", 0.25, 0.75, 0.6175]]}}, "values": {"formation_energy_eV_per_atom": -2.122, "energy_above_hull_meV_per_atom": 24, "cohesive_energy_eV_per_atom": 6.75, "band_gap_eV": 0.0, "states_at_fermi_level_per_eV_per_atom": 0.02, "unenhanced_sommerfeld_coefficient_mJ_per_K2_per_mol_of_atoms": 0.05, "density_g_per_cm3": 4.09, "volume_Å3_per_atom": 11.96, "magnetic_order": "none", "dimensions_of_bonding": 3, "is_polar": false, "nearest_neighbours_Å": {"Sc–C": 2.2, "Sc–O": 2.28}, "neighbours": {"Sc1": "4 C (2 at 2.28 and 2 at 2.31 Å) and 2 O at 2.37 Å [ScC₄O₂ octahedron]", "Sc2": "2 C at 2.20 Å and 4 O (2 at 2.28 and 2 at 2.30 Å) [ScC₂O₄ octahedron, angles 88 to 95°]", "C": "6 Sc (2 at 2.20, 2 at 2.28 and 2 at 2.31 Å)", "O": "6 Sc (2 at 2.28, 2 at 2.30 and 2 at 2.37 Å)"}, "shortest_distances_of_other_pairs_Å": {"Sc–Sc": 3.14}, "lowest_mixture_of_other_formulas": [{"formula": "Sc3CO2", "space_group": "Immm", "share_of_atoms": 0.75, "formation_energy_eV_per_atom": -2.558, "structure_is_from": "Alexandria"}, {"formula": "Sc15C19", "space_group": "P4/mnc", "share_of_atoms": 0.137, "formation_energy_eV_per_atom": -0.563, "structure_is_from": "the Materials Project"}, {"formula": "Sc4C3", "space_group": "I-43d", "share_of_atoms": 0.113, "formation_energy_eV_per_atom": -0.641, "structure_is_from": "the Materials Project"}], "energy_above_that_mixture_meV_per_atom": -54}, "notes_on_the_results": {"notes": ["The states at the Fermi level are averaged over about 0.1 eV. The mesh of k-points doesn't resolve so few, so they and the Sommerfeld coefficient are only rough.", "Through its 4 C and 2 O, Sc1 shares edges with 12 Sc, and corners with 6 Sc (Sc–C/O–Sc 174 to 178°). Through its 2 C and 4 O, Sc2 shares edges with 12 Sc, and corners with 6 Sc (Sc–C/O–Sc 174 to 178°).", "The crystal lies 24 meV per atom above another structure of this formula, one from our own calculations in space group I4_1/amd. That structure has a formation energy of −2.146 eV per atom and 11.9 Å³ per atom, and is listed with 8 atoms in its primitive cell. On its own mesh of k-points, that structure's gap is zero in r²SCAN.", "No lower state came from starting with parallel spins.", "It has no gap, as the valence and conduction bands overlap, by at least 0.08 eV.", "Its bands, in r²SCAN, touch or overlap only slightly, and that functional can close a real gap."]}, "run_times": {"relaxation_and_ground_state": ["The learned potential PET-MAD, first guess at the structure, which DFT may not use (8 atoms): 10 s on 4 vCPUs (Intel Xeon).", "r²SCAN single point, 5 runs (8 atoms): from 10 s (320 k-points, light settings) to 20 s (880 k-points) on 4 vCPUs (Intel Xeon), summing to 74 s.", "r²SCAN relaxation (8 atoms, 384 k-points, 5 steps): 8 s on 16 vCPUs (Intel Xeon).", "r²SCAN single point with band energies, 2 runs (8 atoms, 490 k-points): 8 s (bands at 1,197 k-points) and 14 s (bands at 352 k-points) on 16 vCPUs.", "r²SCAN single point with band energies, 2 runs (8 atoms, 490 k-points): 14 s (bands at 15 k-points) and 16 s (bands at 22 k-points) on 4 vCPUs (Intel Xeon).", "Together these used 16 vCPU-minutes."]}}